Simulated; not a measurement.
{"formula": "Cs2CrCl5", "space_group": "P4/mmm", "property": "band gap", "method": {"name": "HSE06, without phonons or spin–orbit coupling", "program": "dft", "known_error": "In our tests on 44 magnetic insulators of 3d metals, HSE06 missed the measured gap, mostly an edge of absorption, by 0.7 eV on average, and was usually too wide."}, "notes": ["Whether the gap is direct is judged in the zone of the magnetic cell, which is twice as large as the crystal's primitive cell and folds its bands.", "Excitations within a partly filled d shell can absorb light far below this gap.", "The remaining notes are on the crystal's structure and ground state.", "r²SCAN+U+rVV10 can choose the wrong magnetic order, or give one to a crystal that really has none."], "values": {"band_gap_eV": 3.06, "gap_type": "indirect, but nearly direct", "least_direct_gap_eV": 3.08, "sizes_of_the_largest_moments_within_atomic_spheres_μB": {"Cr": 2.76}}, "structure": {"cell": {"a": 7.289, "c": 4.843}, "sites": [["Cs", "2e", 0, 0.5, 0.5], ["Cr", "1a", 0, 0, 0], ["Cl", "1b", 0, 0, 0.5], ["Cl", "4j", 0.2277, 0.2277, 0]], "relaxed_in": "r²SCAN+U+rVV10 (U = 1 eV on Cr)", "starting_structure": "a calculated one from the Alexandria database"}, "ground_state": {"method": "r²SCAN+U+rVV10", "program": "dft", "energy_above_hull_meV_per_atom": 40, "band_gap_eV": 1.95, "magnetic_order": "antiferromagnetic"}, "run_times": {"this_property": ["HSE06 single point with band energies (16 atoms, 3×3×3 k-mesh, bands at 4 k-points, spin-polarised): 1.8 min on 16 vCPUs (Intel Xeon)."]}}